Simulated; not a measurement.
{"formula": "Ag2HgSeI2", "space_group": "Cmc2_1", "property": "relaxed structure and formation energy", "method": {"name": "r²SCAN+rVV10", "program": "dft"}, "notes": ["A learned potential took the relaxation's first steps, and DFT finished it. No distortion of lower symmetry was looked for, except any that an order of spins or orbitals brings, so the crystal may be unstable against one.", "The values with spin–orbit coupling rest on a further run, with no atom moved. All the others leave it out.", "The hull is built from a list of measured and predicted phases of these elements, in the same method. Most of those were relaxed by a learned potential and then loosely by DFT, which in a few left the potential's cell as it was.", "In our tests the cohesive energies of 22 transition metals missed by 0.4 eV per atom on average, and a compound carries its elements' errors in proportion.", "Our list of phases has no other structure of this formula, so none was compared.", "r²SCAN+rVV10 puts Cu's and Ag's filled d levels too high, so such a compound's gap is typically 1 to 2 eV too narrow, and can close.", "With spin–orbit coupling a gap in r²SCAN+rVV10 is usually too narrow, so it needn't be nearer the real one than the gap without."], "structure": {"cell": {"a": 14.161, "b": 7.451, "c": 7.236}, "sites": [["Ag", "8b", 0.1686, 0.1514, 0], ["Hg", "4a", 0, 0.4807, 0.379], ["Se", "4a", 0, 0.2707, 0.1106], ["I", "8b", 0.1561, 0.2146, 0.6087]], "relaxed_in": "r²SCAN+rVV10", "before_relaxation": {"source": "a calculated one, made by putting other elements into a structure from the Materials Project or the Crystallography Open Database and relaxing it with the learned potential PET-OMat", "space_group": "Cmc2_1", "cell": {"a": 14.326, "b": 7.784, "c": 7.432}, "sites": [["Ag", "8b", 0.1685, 0.1575, 0], ["Hg", "4a", 0, 0.4668, 0.3838], ["Se", "4a", 0, 0.2834, 0.1022], ["I", "8b", 0.16, 0.1948, 0.6114]]}}, "values": {"formation_energy_eV_per_atom": -0.26, "energy_above_hull_meV_per_atom": 7, "cohesive_energy_eV_per_atom": 2.37, "band_gap_eV": 1.66, "gap_is_direct": false, "least_direct_gap_eV": 1.68, "density_g_per_cm3": 6.52, "volume_Å3_per_atom": 31.81, "magnetic_order": "none", "formation_energy_with_spin_orbit_eV_per_atom": -0.252, "band_gap_with_spin_orbit_eV": 1.52, "least_direct_gap_with_spin_orbit_eV": 1.55, "dimensions_of_bonding": 3, "is_polar": true, "nearest_neighbours_Å": {"Hg–Se": 2.49, "Ag–Se": 2.67, "Ag–I": 2.79}, "neighbours": {"Ag": "1 Se at 2.67 Å and 3 I (1 at 2.79, 1 at 2.84 and 1 at 2.88 Å) [AgSeI₃ tetrahedron, angles 100 to 126°]", "Hg": "2 Se at 2.49 and 2.50 Å (171° apart) and 2 I at 3.40 Å [HgSe₂I₂, with angles of 81, 91, 96 and 171°; 2 more I at 3.72 Å]", "Se": "2 Hg at 2.49 and 2.50 Å and 2 Ag at 2.67 Å", "I": "3 Ag (1 at 2.79, 1 at 2.84 and 1 at 2.88 Å) and 1 Hg at 3.40 Å"}, "shortest_distances_of_other_pairs_Å": {"Hg–Hg": 3.63, "Ag–Hg": 3.74}, "lowest_mixture_of_other_formulas": [{"formula": "AgHgSeI", "space_group": "Pmma", "share_of_atoms": 0.667, "formation_energy_eV_per_atom": -0.265, "structure_is_from": "OQMD"}, {"formula": "AgI", "space_group": "P6_3mc", "share_of_atoms": 0.333, "formation_energy_eV_per_atom": -0.269, "structure_is_from": "the Materials Project"}], "energy_above_that_mixture_meV_per_atom": 7}, "notes_on_the_results": {"notes": ["Through its 1 Se and 3 I, Ag shares corners with 7 Ag (Ag–I/Se–Ag 96 to 127°) and 5 Hg. Through its 2 Se and 2 I, Hg shares corners with 10 Ag and 2 Hg (Hg–Se–Hg 93°).", "The formation energy is relative to fcc Ag, solid Hg, trigonal Se and solid I₂.", "No moments survive from a start with parallel spins.", "The band gap is indirect, from a point near k = (0.17, 0, 0) to Γ. At their nearest, the two edges' k-points lie 0.07 Å⁻¹ apart. The least direct gap lies at Γ. Here k is in the reciprocal axes of the conventional cell."], "on_the_method": {"known_error": "On compounds with a large volume per atom in our tests, it missed measured formation enthalpies by 0.06 eV per atom and volumes by 1.7% on average. Its competing phases and elements may have used any of our builds. Put on one zero, their energies agreed within 0.13 meV per atom in nine of ten, but about one magnetic run in fifty ended in another state."}}, "run_times": {"relaxation_and_ground_state": ["The learned potential PET-MAD, first guess at the structure, which DFT may not use (12 atoms): 13 s on 4 vCPUs (AMD EPYC).", "r²SCAN+rVV10 single point, 3 runs (12 atoms): from 14 s (16 k-points) to 45 s (96 k-points) on 4 vCPUs (Intel Xeon), summing to 1.7 min.", "r²SCAN+rVV10 relaxation (12 atoms, 3×3×3 k-mesh, 6 steps): 57 s on 4 vCPUs (Intel Xeon).", "r²SCAN+rVV10 single point with band energies (12 atoms, 36 k-points, bands at 32 k-points): 21 s on 16 vCPUs (Intel Xeon).", "r²SCAN+rVV10 single point with band energies, 2 runs (12 atoms, 36 k-points): 27 s (bands at 4 k-points) and 33 s (bands at 7 k-points) on 4 vCPUs (Intel Xeon).", "r²SCAN+rVV10+SOC single point with band energies, 2 runs (12 atoms, 16 k-points): 38 s (bands at 10 k-points) and 40 s (with a search for the band edges over many further k-points) on 16 vCPUs (Intel Xeon).", "Together these used 42 vCPU-minutes."]}}